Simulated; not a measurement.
{"formula": "C2H6MnO6P2", "space_group": "P-1", "property": "magnetic ground state among collinear orders", "method": {"name": "r²SCAN+rVV10", "program": "dft", "known_error": "On insulators without a U in our tests, it told rightly whether a magnet has a net moment or is an antiferromagnet in 124 of 135, missed measured ordered moments by 0.4 μB on average, and gave an order to 9 of 22 that really have none. Its competing phases and elements may have used one too. Put on one zero, their energies agreed within 0.13 meV per atom in nine of ten, but about one magnetic run in fifty ended in another state."}, "notes": ["The moments are spins alone, and a site's is that within a sphere whose radius is about 0.4 of its atom's shortest bond.", "A label such as O1 counts that element's sites, in the structure's order.", "Without a U, the gap in r²SCAN+rVV10 of a compound with moments on an open d shell can be several times too narrow."], "caution": "Some of these results are doubtful; see the notes after them.", "values": {"magnetic_order": "ferromagnetic", "kind_of_order_is_decided_in_this_method": false, "net_moment_μB_per_formula_unit": 5.0, "magnetisation_T": 0.36, "site_moments_μB": {"Mn": 4.17, "O1": 0.04}, "list_of_orders": [{"order": "spins opposed in none of the Mn–Mn pairs at 3.50 Å, all at 4.88 Å and none at 8.04 Å", "energy_meV_per_magnetic_atom": -0.9}, {"order": "spins opposed in none of the Mn–Mn pairs at 3.50 Å, all at 4.88 Å and all at 8.04 Å", "energy_meV_per_magnetic_atom": -0.9}, {"order": "spins opposed in all of the Mn–Mn pairs at 3.50 Å, none at 4.88 Å and none at 8.04 Å", "energy_meV_per_magnetic_atom": -0.7}, {"order": "spins opposed in all of the Mn–Mn pairs at 3.50 Å, none at 4.88 Å and all at 8.04 Å", "energy_meV_per_magnetic_atom": -0.7}, {"order": "parallel spins", "energy_meV_per_magnetic_atom": 0}]}, "structure": {"cell": {"a": 5.456, "b": 7.652, "c": 8.038, "alpha": 83.28, "beta": 75.62, "gamma": 80.56}, "sites": [["Mn", "2i", 0.2024, 0.2969, 0.4927], ["H", "2i", 0.0278, 0.8511, 0.7262], ["H", "2i", 0.1822, 0.3319, 0.9415], ["H", "2i", 0.2572, 0.4998, 0.0473], ["H", "2i", 0.2164, 0.9824, 0.0215], ["H", "2i", 0.2905, 0.6396, 0.3231], ["H", "2i", 0.4647, 0.8053, -0.0035], ["C", "2i", 0.1426, 0.4737, 0.9612], ["C", "2i", 0.4061, 0.9367, 0.0457], ["P", "2i", 0.2437, 0.588, 0.7525], ["P", "2i", 0.3664, 0.9111, 0.2758], ["O", "2i", 0.0916, 0.537, 0.6347], ["O", "2i", 0.1756, 0.7924, 0.7757], ["O", "2i", 0.1836, 0.7603, 0.333], ["O", "2i", 0.2145, 0.0809, 0.3486], ["O", "2i", 0.3854, 0.1563, 0.6745], ["O", "2i", 0.4667, 0.4503, 0.3085]], "relaxed_in": "r²SCAN+rVV10", "starting_structure": "a measured one from the Crystallography Open Database"}, "ground_state": {"method": "r²SCAN+rVV10", "program": "dft", "energy_above_hull_meV_per_atom": 34}, "notes_on_the_results": {"notes": ["By their coarse meshes of k-points, the list's energies can be several meV off.", "The lowest orders that were compared lie within 1 meV per magnetic atom of each other, so in this method the crystal would order only below about 10 K, if at all, unless other pairs of spins couple more strongly.", "The magnetic order is undecided, since the lowest states are too close to rank with confidence. One of them has opposed spins and no net moment, and the values are for another.", "No state is clearly lower than this one, of those found from 16 collinear starts. The list's distances and energies, per Mn, are from rougher runs with fewer k-points, on the structure relaxed from parallel spins. With the full k-points, and relaxed only where that promised a gain, the best other state lies 0.9 meV per Mn lower. That is so slight that parallel spins are shown by convention. The gap depends on the order: in r²SCAN+rVV10 and on the same k-points, another state, with opposed spins and no net moment, has a gap that is 0.14 eV wider. In the rougher runs, an opposed order at −0.7 meV per Mn has a gap in r²SCAN+rVV10 that is 0.29 eV wider than parallel spins'. The list leaves out further states, from −0.4 up."]}}